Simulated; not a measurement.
{"material": "Hf₂Au on F-terminated diamond(001)", "family": "contacts to diamond", "design": {"semiconductor": "diamond", "face": "(001)", "contact": "Hf2Au", "termination": "F"}, "name": "Hf₂Au on F-terminated diamond(001)", "semiconductor": "diamond", "semiconductor_face": "(001)", "contact": "Hf2Au", "contact_structure": "relaxed from COD 1510176", "contact_space_group": "I4/mmm", "spin": "none, so any magnetic order is left out", "terminating_element": "F", "segregated_element": null, "method": "Periodic cells of alternating semiconductor and contact, each with two interfaces and its own orientation of the contact, which takes the strain. The learned potential PET-MAD chose each cell's endings and arrangement. Our DFT code then relaxed all but the semiconductor's middle in r²SCAN (PAW, 480 eV). A barrier joins r²SCAN's Fermi level to the bulk's HSE06 band edges through the electrostatic potential in that middle, with spin–orbit coupling in the valence edge. It and the interface energy are means of the cell's two interfaces. The interface energy is against the bulk semiconductor and the strained contact, whose strain energy is the learned potential's, at the chemical potentials given, which are in the middle of any range that is left free, and against the pure element for any added atoms. That with no reservoir has each cell at the potentials that favour it least, of those that the two crystals allow. A relaxation has settled once its forces are under 0.12 eV/Å and the next step promises under 0.03 eV, or once they are under 0.35 eV/Å and two steps have gained under 0.03 eV.", "check_against_measurements": {"summary": "This method failed its comparison with measurements on such contacts. Against published hole barriers of 38 contacts on bare or terminated diamond, it was 0.62 eV off (root mean square), and 0.31 eV too high on average. The difference between two contacts or terminations was 0.66 eV off, which ties with the 0.67 eV of predicting none. Compounds and interface energies are unchecked. That comparison came before terminated faces were made to keep their order, and a rerun of most of those cases was no better. The calculated gap is 5.30 eV, against a measured 5.47 (as quoted by Baumann and Nemanich, Journal of Applied Physics 83, 2072, 1998). So these values are this method's, and aren't known to be a real contact's.", "properties": {}}, "notes": ["with one cell, the barrier is that of the arrangement found, and another search could give a different one", "the interface energy includes the added atoms' binding, against their own gas or crystal, so it can be negative", "every interface is clean and at 0 K; the search lets the outer 3 to 4 Å of each crystal mix, which for a reactive metal can take up most or all of the contact, as that may be only 11 Å thick", "the search is short and can miss the lowest arrangement, and the barriers have no image lowering or band bending", "the k-mesh is shifted to leave out the zone's centre, so states at a band's very edge aren't sampled; a negative barrier means that the Fermi level lies in the band, and its size is rough", "VASP supplied the band edges' small steps from the k-mesh to the true extrema, and the spin–orbit shift", "each face has one terminating atom for each of its outer atoms, and the search favoured arrangements that keep that layer on it under the contact"], "electron_barrier_eV": 1.38, "hole_barrier_eV": 3.91, "hse06_band_gap_eV": 5.3, "interface_energy_J_per_m2": -3.06, "interface_energy_with_no_reservoir_J_per_m2": -2.51, "values_are": "means over the cells", "cells_without_a_result": 0, "barrier_standard_error_eV": 0.23, "barrier_standard_error_is": "from the 0.23 eV by which such a contact's cells usually scatter", "chemical_potentials_against_the_elements_eV": {"C": 0.0, "Hf": -0.35, "Au": -0.69}, "cells": [{"contact_face": "(001)", "contact_strains_percent": [-1.4, -1.4], "area_angstrom2": 50.7, "formula": "C168Au15F16Hf20", "electron_barrier_eV": 1.38, "hole_barrier_eV": 3.91, "interface_energy_J_per_m2": -3.06, "k_mesh": [4, 4, 1], "largest_force_eV_per_angstrom": 0.117, "relaxation_settled": true, "thickest_mixed_layer_angstrom": 0.0, "contact_atoms": 35, "contact_atoms_over_3.6_angstrom_from_the_semiconductors": 35, "structure_from_the_learned_potential": {"lattice_angstrom": [[5.035, 5.035, 0.0], [-5.035, 5.035, 0.0], [-1.873, 1.69, 37.104]], "species": ["Hf", "Hf", "Hf", "Hf", "Hf", "Au", "Au", "Au", "Au", "Au", "F", "F", "F", "F", "F", "F", "F", "F", "C", "C", "C", "C", "C", "C", "C", "C", "C", "C", "C", "C", "C", "C", "C", "C", "C", "C", "C", "C", "C", "C", "C", "C", "C", "C", "C", "C", "C", "C", "C", "C", "C", "C", "C", "C", "C", "C", "C", "C", "C", "C", "C", "C", "C", "C", "C", "C", "C", "C", "C", "C", "C", "C", "C", "C", "C", "C", "C", "C", "C", "C", "C", "C", "C", "C", "C", "C", "C", "C", "C", "C", "C", "C", "C", "C", "C", "C", "C", "C", "C", "C", "C", "C", "C", "C", "C", "C", "C", "C", "C", "C", "C", "C", "C", "C", "C", "C", "C", "C", "C", "C", "C", "C", "C", "C", "C", "C", "C", "C", "C", "C", "C", "C", "C", "C", "C", "C", "C", "C", "C", "C", "C", "C", "C", "C", "C", "C", "C", "C", "C", "C", "C", "C", "C", "C", "C", "C", "C", "C", "C", "C", "C", "C", "C", "C", "C", "C", "C", "C", "C", "C", "C", "C", "C", "C", "C", "C", "C", "C", "C", "C", "C", "C", "C", "C", "C", "C", "F", "F", "F", "F", "F", "F", "F", "F", "Au", "Au", "Au", "Au", "Au", "Hf", "Hf", "Hf", "Hf", "Hf", "Hf", "Hf", "Hf", "Hf", "Hf", "Au", "Au", "Au", "Au", "Au", "Hf", "Hf", "Hf", "Hf", "Hf"], "cartesian_positions_angstrom": [[-0.784, 9.054, -13.656], [-2.793, 3.009, -13.656], [0.229, 2.009, -13.652], [-1.785, 6.032, -13.652], [1.23, 5.024, -13.646], [-3.798, 5.02, -11.888], [3.252, 6.037, -11.87], [0.222, 7.042, -11.865], [2.252, 3.013, -11.855], [-0.785, 4.003, -11.849], [1.264, 5.047, -9.215], [-1.272, 5.059, -9.21], [1.25, 2.5, -9.214], [1.272, 7.551, -9.21], [3.788, 5.036, -9.217], [-1.261, 2.507, -9.21], [-1.257, 7.542, -9.208], [-3.777, 5.058, -9.199], [-1.26, 4.587, -7.928], [1.258, 2.97, -7.932], [1.259, 4.585, -7.931], [-1.258, 2.973, -7.929], [3.777, 4.585, -7.928], [1.265, 8.007, -7.923], [-1.261, 8.005, -7.924], [-3.776, 4.583, -7.918], [-0.0, 4.956, -7.135], [2.516, 4.958, -7.136], [-2.517, 4.958, -7.13], [0.0, 2.598, -7.137], [-0.001, 9.992, -7.131], [2.515, 2.6, -7.134], [-2.511, 2.6, -7.132], [0.001, 7.636, -7.136], [2.516, 6.296, -6.318], [-2.514, 6.296, -6.314], [0.002, 6.295, -6.32], [-0.0, 1.261, -6.315], [2.517, 3.78, -6.15], [-2.516, 3.778, -6.146], [-0.0, 3.777, -6.151], [0.001, 8.813, -6.147], [-1.254, 6.294, -5.387], [3.774, 6.296, -5.388], [1.259, 6.293, -5.388], [-3.776, 6.295, -5.387], [3.777, 3.776, -5.292], [-1.257, 3.775, -5.294], [1.258, 3.774, -5.295], [-3.776, 3.776, -5.292], [3.776, 5.045, -4.45], [1.26, 7.543, -4.45], [1.259, 5.042, -4.451], [-1.259, 7.544, -4.448], [-1.259, 5.042, -4.45], [-1.258, 2.509, -4.449], [-3.777, 5.043, -4.449], [1.259, 2.509, -4.448], [0.0, 0.0, -3.561], [0.0, 2.518, -3.561], [-2.518, 2.518, -3.561], [-2.518, 5.036, -3.561], [2.518, 2.518, -3.561], [2.518, 5.036, -3.561], [0.0, 5.036, -3.561], [0.0, 7.553, -3.561], [0.0, 1.259, -2.67], [0.0, 3.777, -2.67], [-2.518, 3.777, -2.67], [-2.518, 6.294, -2.67], [2.518, 3.777, -2.67], [2.518, 6.294, -2.67], [0.0, 6.294, -2.67], [0.0, 8.812, -2.67], [-3.777, 3.777, -1.78], [1.259, 1.259, -1.78], [-1.259, 1.259, -1.78], [-1.259, 3.777, -1.78], [-1.259, 6.294, -1.78], [3.777, 3.777, -1.78], [1.259, 3.777, -1.78], [1.259, 6.294, -1.78], [-3.777, 5.036, -0.89], [1.259, 2.518, -0.89], [-1.259, 2.518, -0.89], [-1.259, 5.036, -0.89], [-1.259, 7.553, -0.89], [3.777, 5.036, -0.89], [1.259, 5.036, -0.89], [1.259, 7.553, -0.89], [-2.518, 2.518, 0.0], [-2.518, 5.036, 0.0], [0.0, 0.0, 0.0], [0.0, 2.518, 0.0], [0.0, 5.036, 0.0], [0.0, 7.553, 0.0], [2.518, 2.518, 0.0], [2.518, 5.036, 0.0], [-2.518, 3.777, 0.89], [-2.518, 6.294, 0.89], [0.0, 1.259, 0.89], [0.0, 3.777, 0.89], [0.0, 6.294, 0.89], [0.0, 8.812, 0.89], [2.518, 3.777, 0.89], [2.518, 6.294, 0.89], [-1.259, 1.259, 1.78], [-1.259, 3.777, 1.78], [-3.777, 3.777, 1.78], [1.259, 1.259, 1.78], [1.259, 3.777, 1.78], [1.259, 6.294, 1.78], [-1.259, 6.294, 1.78], [3.777, 3.777, 1.78], [-1.259, 2.518, 2.67], [-1.259, 5.036, 2.67], [-3.777, 5.036, 2.67], [1.259, 2.518, 2.67], [1.259, 5.036, 2.67], [1.259, 7.553, 2.67], [-1.259, 7.553, 2.67], [3.777, 5.036, 2.67], [0.0, 0.0, 3.561], [0.0, 2.518, 3.561], [-2.518, 2.518, 3.561], [-2.518, 5.036, 3.561], [2.518, 2.518, 3.561], [2.518, 5.036, 3.561], [0.0, 5.036, 3.561], [0.0, 7.553, 3.561], [-0.001, 6.295, 4.443], [-0.001, 1.26, 4.442], [-0.0, 8.812, 4.443], [0.0, 3.777, 4.442], [-2.519, 6.295, 4.454], [-2.518, 3.776, 4.454], [2.517, 6.292, 4.453], [2.515, 3.776, 4.454], [1.244, 6.294, 5.337], [-1.246, 6.296, 5.337], [-1.244, 3.778, 5.335], [1.244, 8.815, 5.337], [-1.246, 8.814, 5.335], [1.244, 1.261, 5.337], [-1.245, 1.261, 5.336], [1.243, 3.779, 5.337], [-1.245, 5.036, 6.225], [1.244, 5.036, 6.226], [1.24, 2.52, 6.225], [3.789, 5.037, 6.224], [1.24, 7.554, 6.222], [-1.25, 7.555, 6.223], [-1.245, 2.519, 6.225], [-3.794, 5.038, 6.226], [-2.519, 5.041, 7.063], [-2.522, 2.522, 7.058], [-2.522, 7.557, 7.062], [2.518, 5.037, 7.063], [0.0, 5.041, 7.166], [-0.001, 2.523, 7.168], [5.032, 5.037, 7.168], [-0.005, 7.552, 7.163], [-2.524, 3.781, 7.915], [2.518, 6.3, 7.915], [-2.519, 6.3, 7.92], [2.514, 3.779, 7.92], [-0.002, 8.81, 8.09], [-0.003, 1.263, 8.093], [-0.005, 6.297, 8.095], [-0.004, 3.782, 8.094], [1.339, 6.296, 8.901], [3.693, 6.296, 8.904], [-1.348, 3.78, 8.903], [3.694, 3.783, 8.904], [-3.7, 3.78, 8.904], [-3.698, 6.301, 8.907], [-1.344, 6.303, 8.909], [1.336, 3.777, 8.909], [3.319, 5.038, 9.699], [-1.715, 2.519, 9.696], [1.707, 5.038, 9.697], [1.709, 7.556, 9.69], [-3.328, 5.039, 9.697], [-1.715, 5.04, 9.697], [-1.711, 7.562, 9.702], [1.71, 2.521, 9.708], [3.784, 5.041, 10.981], [-1.25, 2.531, 10.979], [1.234, 7.555, 10.972], [-3.798, 5.036, 10.981], [1.253, 5.047, 10.984], [-1.253, 5.03, 10.982], [-1.242, 7.559, 10.985], [1.253, 2.525, 10.993], [-2.655, 5.704, 13.611], [3.382, 3.699, 13.615], [0.356, 4.704, 13.636], [-0.64, 1.682, 13.631], [1.373, 7.722, 13.653], [1.374, 2.686, 15.411], [-4.673, 4.706, 15.414], [-0.651, 6.719, 15.415], [2.379, 5.706, 15.417], [-1.651, 3.699, 15.418], [-2.657, 5.709, 17.502], [1.372, 7.722, 17.501], [0.366, 4.701, 17.501], [-0.641, 1.681, 17.501], [3.387, 3.694, 17.502], [1.373, 2.69, 19.432], [-4.669, 4.703, 19.431], [-0.64, 6.717, 19.428], [-1.648, 3.696, 19.43], [2.381, 5.711, 19.431], [-2.652, 5.711, 21.366], [1.375, 7.724, 21.367], [0.368, 4.704, 21.366], [-0.638, 1.683, 21.365], [3.39, 3.695, 21.366]]}, "structure_relaxed_in_r2scan": {"lattice_angstrom": [[5.035, 5.035, 0.0], [-5.035, 5.035, 0.0], [-1.862, 1.697, 38.192]], "species": ["Hf", "Hf", "Hf", "Hf", "Hf", "Au", "Au", "Au", "Au", "Au", "F", "F", "F", "F", "F", "F", "F", "F", "C", "C", "C", "C", "C", "C", "C", "C", "C", "C", "C", "C", "C", "C", "C", "C", "C", "C", "C", "C", "C", "C", "C", "C", "C", "C", "C", "C", "C", "C", "C", "C", "C", "C", "C", "C", "C", "C", "C", "C", "C", "C", "C", "C", "C", "C", "C", "C", "C", "C", "C", "C", "C", "C", "C", "C", "C", "C", "C", "C", "C", "C", "C", "C", "C", "C", "C", "C", "C", "C", "C", "C", "C", "C", "C", "C", "C", "C", "C", "C", "C", "C", "C", "C", "C", "C", "C", "C", "C", "C", "C", "C", "C", "C", "C", "C", "C", "C", "C", "C", "C", "C", "C", "C", "C", "C", "C", "C", "C", "C", "C", "C", "C", "C", "C", "C", "C", "C", "C", "C", "C", "C", "C", "C", "C", "C", "C", "C", "C", "C", "C", "C", "C", "C", "C", "C", "C", "C", "C", "C", "C", "C", "C", "C", "C", "C", "C", "C", "C", "C", "C", "C", "C", "C", "C", "C", "C", "C", "C", "C", "C", "C", "C", "C", "C", "C", "C", "C", "F", "F", "F", "F", "F", "F", "F", "F", "Au", "Au", "Au", "Au", "Au", "Hf", "Hf", "Hf", "Hf", "Hf", "Hf", "Hf", "Hf", "Hf", "Hf", "Au", "Au", "Au", "Au", "Au", "Hf", "Hf", "Hf", "Hf", "Hf"], "cartesian_positions_angstrom": [[-0.798, 9.04, -14.21], [-2.812, 2.996, -14.21], [0.209, 1.99, -14.21], [-1.804, 6.019, -14.208], [1.216, 5.012, -14.209], [-3.82, 5.011, -12.474], [3.231, 6.019, -12.471], [0.21, 7.027, -12.471], [2.225, 2.998, -12.472], [-0.798, 4.004, -12.471], [1.257, 5.043, -9.205], [-1.259, 5.046, -9.208], [1.259, 2.504, -9.207], [1.258, 7.543, -9.206], [3.779, 5.046, -9.21], [-1.255, 2.507, -9.205], [-1.264, 7.546, -9.206], [-3.776, 5.046, -9.204], [-1.259, 4.588, -7.939], [1.259, 2.963, -7.939], [1.26, 4.586, -7.936], [-1.258, 2.965, -7.936], [3.777, 4.587, -7.941], [1.257, 7.999, -7.938], [-1.261, 8.0, -7.937], [-3.776, 4.586, -7.936], [-0.001, 4.956, -7.132], [2.52, 4.956, -7.132], [-2.517, 4.955, -7.132], [0.002, 2.594, -7.131], [-0.001, 9.991, -7.134], [2.516, 2.593, -7.131], [-2.518, 2.595, -7.133], [-0.002, 7.63, -7.131], [2.518, 6.294, -6.318], [-2.519, 6.291, -6.317], [0.0, 6.293, -6.317], [-0.0, 1.256, -6.318], [2.518, 3.775, -6.148], [-2.518, 3.774, -6.148], [-0.0, 3.775, -6.148], [0.0, 8.811, -6.149], [-1.26, 6.294, -5.39], [3.777, 6.293, -5.389], [1.26, 6.294, -5.389], [-3.778, 6.293, -5.39], [3.777, 3.775, -5.294], [-1.259, 3.776, -5.293], [1.258, 3.774, -5.294], [-3.777, 3.775, -5.294], [3.776, 5.043, -4.451], [1.259, 7.543, -4.45], [1.259, 5.043, -4.452], [-1.259, 7.543, -4.451], [-1.259, 5.044, -4.451], [-1.259, 2.508, -4.451], [-3.776, 5.043, -4.451], [1.259, 2.507, -4.451], [0.0, 0.0, -3.561], [0.0, 2.518, -3.561], [-2.518, 2.518, -3.561], [-2.518, 5.036, -3.561], [2.518, 2.518, -3.561], [2.518, 5.036, -3.561], [0.0, 5.036, -3.561], [0.0, 7.553, -3.561], [0.0, 1.259, -2.67], [0.0, 3.777, -2.67], [-2.518, 3.777, -2.67], [-2.518, 6.294, -2.67], [2.518, 3.777, -2.67], [2.518, 6.294, -2.67], [0.0, 6.294, -2.67], [0.0, 8.812, -2.67], [-3.777, 3.777, -1.78], [1.259, 1.259, -1.78], [-1.259, 1.259, -1.78], [-1.259, 3.777, -1.78], [-1.259, 6.294, -1.78], [3.777, 3.777, -1.78], [1.259, 3.777, -1.78], [1.259, 6.294, -1.78], [-3.777, 5.036, -0.89], [1.259, 2.518, -0.89], [-1.259, 2.518, -0.89], [-1.259, 5.036, -0.89], [-1.259, 7.553, -0.89], [3.777, 5.036, -0.89], [1.259, 5.036, -0.89], [1.259, 7.553, -0.89], [-2.518, 2.518, 0.0], [-2.518, 5.036, 0.0], [0.0, 0.0, 0.0], [0.0, 2.518, 0.0], [0.0, 5.036, 0.0], [0.0, 7.553, 0.0], [2.518, 2.518, 0.0], [2.518, 5.036, 0.0], [-2.518, 3.777, 0.89], [-2.518, 6.294, 0.89], [0.0, 1.259, 0.89], [0.0, 3.777, 0.89], [0.0, 6.294, 0.89], [0.0, 8.812, 0.89], [2.518, 3.777, 0.89], [2.518, 6.294, 0.89], [-1.259, 1.259, 1.78], [-1.259, 3.777, 1.78], [-3.777, 3.777, 1.78], [1.259, 1.259, 1.78], [1.259, 3.777, 1.78], [1.259, 6.294, 1.78], [-1.259, 6.294, 1.78], [3.777, 3.777, 1.78], [-1.259, 2.518, 2.67], [-1.259, 5.036, 2.67], [-3.777, 5.036, 2.67], [1.259, 2.518, 2.67], [1.259, 5.036, 2.67], [1.259, 7.553, 2.67], [-1.259, 7.553, 2.67], [3.777, 5.036, 2.67], [0.0, 0.0, 3.561], [0.0, 2.518, 3.561], [-2.518, 2.518, 3.561], [-2.518, 5.036, 3.561], [2.518, 2.518, 3.561], [2.518, 5.036, 3.561], [0.0, 5.036, 3.561], [0.0, 7.553, 3.561], [0.001, 6.294, 4.447], [0.0, 1.259, 4.447], [-0.0, 8.812, 4.446], [0.0, 3.777, 4.447], [-2.518, 6.294, 4.457], [-2.518, 3.777, 4.455], [2.518, 6.294, 4.455], [2.518, 3.777, 4.456], [1.247, 6.294, 5.342], [-1.244, 6.294, 5.342], [-1.246, 3.776, 5.34], [1.245, 8.811, 5.34], [-1.245, 8.813, 5.341], [1.245, 1.258, 5.342], [-1.245, 1.259, 5.341], [1.246, 3.776, 5.342], [-1.246, 5.034, 6.231], [1.243, 5.035, 6.232], [1.244, 2.518, 6.233], [3.788, 5.036, 6.232], [1.244, 7.553, 6.231], [-1.247, 7.554, 6.232], [-1.245, 2.517, 6.231], [-3.792, 5.034, 6.231], [-2.519, 5.035, 7.069], [-2.518, 2.518, 7.069], [-2.519, 7.554, 7.072], [2.516, 5.034, 7.07], [-0.002, 5.035, 7.173], [-0.001, 2.516, 7.174], [5.034, 5.033, 7.171], [-0.001, 7.551, 7.172], [-2.52, 3.777, 7.925], [2.514, 6.294, 7.923], [-2.521, 6.294, 7.925], [2.516, 3.776, 7.927], [-0.002, 8.81, 8.097], [-0.004, 1.256, 8.097], [-0.002, 6.294, 8.098], [-0.004, 3.776, 8.098], [1.336, 6.294, 8.91], [3.694, 6.294, 8.908], [-1.341, 3.777, 8.911], [3.696, 3.773, 8.911], [-3.7, 3.779, 8.91], [-3.702, 6.294, 8.91], [-1.341, 6.294, 8.91], [1.334, 3.776, 8.91], [3.327, 5.035, 9.713], [-1.713, 2.517, 9.713], [1.706, 5.035, 9.714], [1.702, 7.555, 9.714], [-3.33, 5.037, 9.717], [-1.708, 5.036, 9.718], [-1.71, 7.551, 9.718], [1.704, 2.517, 9.716], [3.783, 5.033, 10.982], [-1.258, 2.525, 10.982], [1.246, 7.556, 10.984], [-3.785, 5.034, 10.986], [1.249, 5.038, 10.983], [-1.254, 5.031, 10.987], [-1.252, 7.55, 10.986], [1.252, 2.513, 10.986], [-2.658, 5.704, 14.193], [3.382, 3.688, 14.192], [0.36, 4.69, 14.196], [-0.639, 1.67, 14.193], [1.369, 7.716, 14.197], [1.37, 2.679, 15.929], [-4.673, 4.694, 15.928], [-0.645, 6.708, 15.927], [2.377, 5.701, 15.927], [-1.652, 3.686, 15.928], [-2.659, 5.7, 18.045], [1.369, 7.714, 18.046], [0.362, 4.695, 18.044], [-0.645, 1.672, 18.044], [3.384, 3.686, 18.045], [1.369, 2.68, 19.944], [-4.673, 4.693, 19.948], [-0.645, 6.708, 19.95], [-1.652, 3.686, 19.948], [2.376, 5.701, 19.949], [-2.66, 5.701, 21.862], [1.369, 7.715, 21.862], [0.361, 4.693, 21.862], [-0.644, 1.672, 21.862], [3.382, 3.687, 21.862]]}}], "notes_on_the_results": {"notes": ["the search could add or remove atoms at the chemical potentials given, as if from a reservoir, and the interface energy includes what that gained; had the two crystals been their only source, with pure elements left over, the same cells would give −2.51 J/m², or less if those elements reacted in turn"]}, "run_times": ["structure search with the learned potential PET-MAD (219 atoms): 923 s on 16 vCPUs (Intel Xeon).", "r²SCAN relaxation in our DFT code (219 atoms): 528 s on 16 vCPUs (Intel Xeon).", "r²SCAN single point in our DFT code (219 atoms): 1,589 s on 16 vCPUs (Intel Xeon)."]}